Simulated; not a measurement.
{"formula": "LaHfIr2Al", "space_group": "I-4m2", "property": "plasma frequency and Fermi velocity", "method": {"name": "r²SCAN", "program": "The DFT code and BoltzTraP2 26.3.1", "known_error": "In our tests on 28 metals, its plasma frequencies missed the measured ones by 13% in the median and were mostly too high, most of all in the magnets Fe and FeSn, at 1.7 and 2.6 times the measured."}, "notes": ["BoltzTraP2 interpolated the bands from 187 irreducible k-points. The sums over the Fermi surface are at 300 K, without spin–orbit coupling. The plasma frequency is Drude's, unscreened. All electrons are taken to have one mean free path λ, which isn't calculated. Correlations that make electrons heavier are left out."], "values": {"plasma_frequency_eV": 3.7, "rms_fermi_velocity_1e5_m_per_s": 4.12, "resistivity_times_mean_free_path_1e-16_ohm_m2": 15.9, "lowest_plasma_frequency_eV": 3.02, "highest_plasma_frequency_eV": 3.99, "resistivity_times_mean_free_path_along_best_axis_1e-16_ohm_m2": 13.4, "resistivity_times_mean_free_path_along_worst_axis_1e-16_ohm_m2": 24.8}, "structure": {"cell": {"a": 4.192, "c": 11.733}, "sites": [["La", "2a", 0, 0, 0], ["Hf", "2c", 0, 0.5, 0.25], ["Ir", "4e", 0, 0, 0.3855], ["Al", "2d", 0, 0.5, 0.75]], "relaxed_in": "r²SCAN", "starting_structure": "a calculated one from the Alexandria database"}, "ground_state": {"method": "r²SCAN", "program": "dft", "energy_above_hull_meV_per_atom": 10, "magnetic_order": "none"}, "notes_on_the_results": {"notes": ["The plasma frequency is 3.99 eV in the ab plane and 3.02 along c, with a root mean square of 3.70. On their own k-mesh, these sums have 0.64 states per eV and atom at the Fermi level.", "The resistivity times λ is 13.4 × 10⁻¹⁶ Ω m² in the ab plane and 24.8 along c, with a harmonic mean of 15.9."]}, "run_times": {"this_property": ["r²SCAN single point with band energies, 3 runs (5 atoms, 512 k-points): from 15 s (bands at 87 k-points) to 38 s (bands at 320 k-points) on 4 vCPUs (AMD EPYC), summing to 74 s.", "BoltzTraP2, band interpolation and Boltzmann transport, 2 runs (5 atoms, 4 bands): 5 s (87 irreducible k-points) and 5 s (187 irreducible k-points) on 4 vCPUs (AMD EPYC).", "Together these used 5.6 vCPU-minutes."]}}